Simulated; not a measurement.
{"formula": "CdIn4As4S", "space_group": "R3m", "property": "piezoelectric response", "method": {"name": "r²SCAN+rVV10, from the Berry phases and stresses of strained cells, the Born charges and the vibrations at Γ, at 0 K, with the response to a field in r²SCAN", "program": "dft", "known_error": "In our tests of r²SCAN on three crystals like wurtzite, d₃₃ was 2 to 20% from the measured one, and a soft crystal's coefficients, or those whose electrons' and atoms' parts largely cancel, can be much further off."}, "notes": ["The coefficients are the independent ones of one domain, in Voigt's notation, with x along a and y in the plane of a and b. e is for a held strain, and d for a free crystal."], "caution": "Some of these results are doubtful; see the notes after them.", "structure": {"cell": {"a": 4.276, "c": 52.257}, "sites": [["Cd", "3a", 0, 0, 0], ["In", "3a", 0, 0, 0.1996], ["In", "3a", 0, 0, 0.3983], ["In", "3a", 0, 0, 0.6003], ["In", "3a", 0, 0, 0.7988], ["As", "3a", 0, 0, 0.1489], ["As", "3a", 0, 0, 0.5496], ["As", "3a", 0, 0, 0.748], ["As", "3a", 0, 0, 0.9504], ["S", "3a", 0, 0, 0.3504]], "relaxed_in": "r²SCAN+rVV10", "starting_structure": "a calculated one from the Materials Project"}, "values": {"largest_longitudinal_e_C_per_m2": null, "largest_longitudinal_d_pC_per_N": null, "largest_shear_d_pC_per_N": null, "size_of_hydrostatic_d_pC_per_N": null, "largest_longitudinal_g_mV_m_per_N": null, "largest_thickness_coupling_k2_percent": null, "largest_shear_thickness_coupling_k2_percent": null, "largest_clamped_film_e31f_C_per_m2": null, "largest_harvesting_figure_GPa": null, "e_C_per_m2": null, "d_pC_per_N": null}, "ground_state": {"method": "r²SCAN+rVV10", "program": "dft", "energy_above_hull_meV_per_atom": 13, "magnetic_order": "none"}, "notes_on_the_results": {"notes": ["The numbers that follow are only as calculated, and are too unsure to count as results. In r²SCAN+rVV10 the least direct gap is only 0.16 eV, which is too small for us to rely on the response to a field. The response to a field didn't converge with the k-points. The DFT code puts the error of ε∞ at 13.", "Piezoelectric stress coefficients, with x along a and y in the plane of a and b: e₁₅ = 0.00, e₂₂ = −0.01, e₃₁ = −0.01 and e₃₃ = −0.06 C/m². Strain coefficients, for a free crystal, as calculated but too unsure to count: d₁₅ = 0.0, d₂₂ = −0.1, d₃₁ = 0.1 and d₃₃ = −0.6 pC/N.", "Elastic constants, with the atoms free and no field: C₁₁ = 102, C₁₂ = 42.5, C₁₃ = 36.0, C₃₃ = 107, C₄₄ = 22.0 and C₁₄ = −9.0 GPa.", "The longitudinal e is largest in size along c, at −0.06 C/m². Of that, +0.94 comes from the electrons with the atoms held, and −1.00 from the atoms' shifts, to which the vibration at 210 cm⁻¹ (66% As and 30% In, by kinetic energy) gives −0.63.", "A plate's most nearly longitudinal thickness vibration has a coupling k² of under 0.1%, however the plate is cut. A shear thickness vibration's k² is under 0.1% in any cut.", "In a film that its substrate holds in the plane, the transverse coefficient e₃₁,f, which is the charge on its faces for a stretch in the plane, is up to 0.01 C/m² in size, with the film's normal along (x, y, z) = (0.50, 0.74, 0.44). The harvesting figure e₃₁,f²/ε is under 0.1 GPa.", "In size, the largest longitudinal d is 0.6 pC/N, along c. The largest voltage coefficient g of a plate with electrodes on its faces, which is d over the free crystal's permittivity, both along its normal, is 4.7 mV m/N, along c. The largest shear coefficient of any cut is 0.6 pC/N in size, with the field along (x, y, z) = (0.00, −0.61, 0.79), and the shear in a plane that contains the field. The hydrostatic coefficient, which is the polarisation that an equal pressure on all sides gives, is 0.5 pC/N in size. For a field along the polar axis, in whichever sense gives the larger result, the least of the three principal strain coefficients is −0.1 pC/N. That is no further from zero than its error of 0.8 pC/N, so its sign isn't settled.", "No total e here reaches 0.1 C/m², and two programs' values can differ by 0.02 C/m², so e and the figures that follow from it are rough.", "The remaining notes are on the crystal's structure and ground state.", "In r²SCAN+rVV10, a gap as narrow as this crystal's is often half the real one, or less."]}, "run_times": {"this_property": ["r²SCAN+rVV10 finite-difference Γ-point phonons with their ground state (10 atoms, 169 k-points): 7.7 min on 16 vCPUs (AMD EPYC).", "r²SCAN DFPT permittivity and Born charges with their ground state, 2 runs (10 atoms): 8.4 min (169 k-points, 1,176-point k-mesh for the field's response in a reduced basis) and 9.0 min (675 k-points, 1,280-point k-mesh for the field's response in a reduced basis) on 32 vCPUs (AMD EPYC).", "r²SCAN+rVV10 single point with Berry-phase polarisation, 5 runs (10 atoms, 11×11×11 k-mesh): 2.6 to 4.5 min each on 16 vCPUs (AMD EPYC), summing to 19 min.", "Together these used 16 vCPU-hours."]}}